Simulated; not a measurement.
{"formula": "BaNb2O6", "space_group": "C2/m", "property": "lattice thermal conductivity", "of": {"temperature_K": 600}, "method": {"name": "the phonons' Boltzmann equation with three-phonon, four-phonon and isotope scattering, and wave-like tunnelling between branches, on forces from r²SCAN", "program": "The DFT code, phono3py 4.13 and FourPhonon 1.3, with our own scripts for the force constants", "known_error": "In our test of r²SCAN near 300 K on 7 crystals with such strongly damped phonons, it was typically a factor of 1.4 from the measured value, and mostly too low."}, "notes": ["The crystal is taken as perfectly ordered, and any mixing of its elements on one kind of site, as in a solid solution, would usually lower the conductivity, and greatly if their masses differ widely.", "The conductivity is a mean over directions, for the perfect lattice as it is at 0 K, whether or not that survives to this temperature.", "The force constants were fitted to the forces in 158 randomly displaced supercells, with Born charges found by perturbation theory with r²SCAN.", "The strongest bonds set the cubic forces' share, which says little of a loosely held atom.", "The carriers' medians are weighted by the heat that each mode carries, and that of the free path needn't be the product of the other two. These medians follow whichever modes still carry the heat, so more scattering can raise them.", "The carriers' speed along a direction is only its part that way, and the figures that name no direction are of the mean.", "Branches are counted from the lowest at each wavevector.", "The phonons' mesh has 1,050 wavevectors, and a listed mode's share of the heat is that of all its equivalent wavevectors together. The modes nearest Γ also stand for the longer waves that the mesh misses, so their shares, and those of the lowest frequencies, depend on the mesh. The four-phonon rates are sampled at random, so the lifetime and share of a mode that is scattered mostly that way can be far off.", "Tunnelling between branches is in the conductivity, and is left out of the shares of the heat and of the medians.", "Wavevectors q are in the reciprocal axes of the conventional cell.", "The remaining notes are on the crystal's structure and ground state.", "In a wide-gap oxide of Ti, V, Nb, Ta, Mo or W, the gap in r²SCAN is typically 0 to 15% below the measured edge of absorption, by our tests."], "caution": "Some of these results are doubtful; see the notes after them.", "values": {"conductivity_W_per_m_K": 2.1, "conductivity_by_axis_W_per_m_K": {"a": 1.8, "b": 2.7, "c": 1.3}, "principal_conductivities_W_per_m_K": [1.2, 2.2, 2.7], "isotopically_pure_conductivity_W_per_m_K": 2.1, "conductivity_in_100_nm_grains_W_per_m_K": 1.8, "conductivity_by_axis_within_one_100_nm_grain_W_per_m_K": {"a": 1.5, "b": 2.5, "c": 1.2}, "frequency_below_which_heat_is_carried_in_100_nm_grains_cm-1": {"50%": 101, "90%": 627}, "percent_of_heat_by_the_lowest_three_branches_in_100_nm_grains": 47, "lattice_thermal_diffusivity_mm2_per_s": 0.84, "isochoric_heat_capacity_MJ_per_m3_K": 2.44, "heat_carriers": {"median_free_path_nm": 2.7, "median_speed_km_per_s": 2.7, "median_lifetime_ps": 1.2, "percent_of_heat_capacity_that_carries_half_the_heat": 2.9}, "heat_carriers_along_the_best_direction": {"median_speed_km_per_s": 2.3, "median_lifetime_ps": 0.71, "percent_of_heat_capacity_that_carries_half_the_heat": 4.2}, "heat_carriers_along_the_worst_direction": {"median_speed_km_per_s": 1.6, "median_lifetime_ps": 3.2, "percent_of_heat_capacity_that_carries_half_the_heat": 0.4}, "frequency_below_which_heat_is_carried_cm-1": {"50%": 75, "90%": 584}, "percent_of_heat_by_frequency_cm-1": {"0 to 100": 58, "100 to 200": 15, "200 to 300": 5, "300 to 400": 6, "400 to 500": 3, "500 to 600": 5, "600 to 700": 3, "700 to 800": 5, "over 800": 2}, "percent_of_heat_by_branch": {"1": 20, "2": 22, "3": 13, "4": 5, "5": 4, "6": 3, "7 to 27": 32}, "modes_that_carry_the_most_heat": [{"branch": 2, "at": "q = (0, 1/15, 0)", "equivalent_wavevectors": 2, "frequency_cm-1": 20, "speed_km_per_s": 3.4, "lifetime_ps": 45, "percent_of_heat": 2.8}, {"branch": 2, "at": "q = (1/5, 0, 0)", "equivalent_wavevectors": 2, "frequency_cm-1": 23, "speed_km_per_s": 3.1, "lifetime_ps": 39, "percent_of_heat": 2.7}, {"branch": 1, "at": "q = (0, 0, 1/7)", "equivalent_wavevectors": 2, "frequency_cm-1": 19, "speed_km_per_s": 3.0, "lifetime_ps": 43, "percent_of_heat": 2.4}, {"branch": 2, "at": "q = (1/5, 0, −1/7)", "equivalent_wavevectors": 2, "frequency_cm-1": 23, "speed_km_per_s": 4.1, "lifetime_ps": 19, "percent_of_heat": 2.3}, {"branch": 1, "at": "q = (1/5, 0, −1/7)", "equivalent_wavevectors": 2, "frequency_cm-1": 18, "speed_km_per_s": 2.3, "lifetime_ps": 57, "percent_of_heat": 2.1}, {"branch": 3, "at": "q = (0, 1/15, 0)", "equivalent_wavevectors": 2, "frequency_cm-1": 36, "speed_km_per_s": 5.9, "lifetime_ps": 9.3, "percent_of_heat": 1.8}, {"branch": 3, "at": "q = (1/5, 0, 0)", "equivalent_wavevectors": 2, "frequency_cm-1": 42, "speed_km_per_s": 5.6, "lifetime_ps": 8.0, "percent_of_heat": 1.8}, {"branch": 1, "at": "q = (1/5, 0, 0)", "equivalent_wavevectors": 2, "frequency_cm-1": 16, "speed_km_per_s": 2.3, "lifetime_ps": 42, "percent_of_heat": 1.6}], "heat_capacity_weighted_anharmonic_linewidth_percent_of_frequency": 7.8, "cubic_forces_at_classical_thermal_displacements_percent_of_harmonic": 21, "four_phonon_percent_of_heat_carrying_phonons_scattering": 19, "tunnelling_percent_of_conductivity": 23}, "structure": {"cell": {"a": 9.911, "b": 3.91, "c": 7.852, "beta": 111.84}, "sites": [["Ba", "2a", 0, 0, 0], ["Nb", "4i", 0.1745, 0, 0.6141], ["O", "4i", 0.0081, 0, 0.6655], ["O", "4i", 0.3022, 0, 0.4371], ["O", "4i", 0.3103, 0, 0.8448]], "relaxed_in": "r²SCAN", "starting_structure": "a calculated one from the Alexandria database"}, "ground_state": {"method": "r²SCAN", "program": "dft", "energy_above_hull_meV_per_atom": 37, "magnetic_order": "none"}, "notes_on_the_results": {"notes": ["The direction of the lowest principal value lies 18° from c.", "The conductivity would be 22% higher without four-phonon scattering, and 1% higher in the relaxation-time approximation.", "Our own correction for the longest sound waves, which phono3py's mesh samples poorly, gives 9% of the conductivity.", "The grains' walls are taken to scatter every phonon. The conductivity in grains includes 0.47 W/(m K) of tunnelling, which was calculated again with the walls' scattering added to the modes' widths. The values by axis within one grain include tunnelling.", "Tunnelling isn't calculated again for the mean values without four-phonon scattering and with one isotope of each element, but is held at 0.47 W/(m K).", "By the fitted force constants, the lowest optical mode at Γ is 85 cm⁻¹, moving the atoms mostly along b, with 62% of its kinetic energy on Ba and 31% on Nb; and the lowest mode of the waves that double the cell, at q = (1/2, 1/2, 0), is 21 cm⁻¹, moving the atoms mostly along a, with 83% of its kinetic energy on Ba and 13% on O. Under 40 cm⁻¹ the fit can be off by tens of cm⁻¹, and can hide a weak instability. A mode can be low because its atoms are heavy, so these shares needn't show which atom is held most loosely.", "At 600 K its phonons are strongly damped. Heat then also shifts their frequencies, which is left out, and can change the value by a third or more.", "A separate calculation of its harmonic spectrum, by frozen waves, found no imaginary mode at its own wavevectors.", "The remaining notes are on the crystal's structure and ground state.", "The crystal lies 37 meV per atom above another structure of this formula, a measured one (COD 1534920) in space group P2_1/c."]}, "run_times": {"this_property": ["Drawing of randomly displaced supercells: 2 s on 4 vCPUs (AMD EPYC).", "r²SCAN single point, 160 runs: from 6 s (27 atoms, 2×2×2 k-mesh) to 35 s (36 atoms, 12 k-points) on 4 vCPUs (Intel Xeon), summing to 52 min.", "r²SCAN single point, 2 runs (45 atoms, 12 k-points): 16 to 35 s each on 16 vCPUs (Intel Xeon).", "r²SCAN DFPT permittivity and Born charges with their ground state (9 atoms, 72 k-points, further k-points of its own for the field's response): 7 s on 16 vCPUs (AMD EPYC).", "phono3py and FourPhonon, phonon Boltzmann transport with three-phonon scattering and randomly sampled four-phonon processes, after a fit of force constants to given forces (9 atoms, 1,050 three-phonon q-points): 8.4 min on 16 vCPUs (AMD EPYC).", "Together these used 6.0 vCPU-hours."]}}